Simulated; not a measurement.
{"title": "A matched pair for the selective deposition of HfO₂: Hf(MeCp)₂Me(OMe), with no inhibitor, on oxidised TiN and on SiO₂", "precursor": "Hf(MeCp)₂Me(OMe) [methoxo(methyl)bis(methylcyclopentadienyl)hafnium]", "series": ["Selective deposition: Hf(MeCp)₂Me(OMe) [methoxo(methyl)bis(methylcyclopentadienyl)hafnium], with no inhibitor, on two surfaces. The first is each member in turn, and the second is amorphous SiO₂ with 4.1 OH per nm²", "Selective deposition: each precursor, with no inhibitor, on two surfaces. The first is TiN(111), with a full layer of O in the places of the next N, and H on one O in three, and the second is amorphous SiO₂ with 4.1 OH per nm²"], "method": "Plane-wave PAW DFT, on periodic slabs. Learned potentials quenched any glass and proposed the poses and paths, and r²SCAN+rVV10 refined the lowest, so it gives the structures, bond lengths and charges. The other functionals' energies are single points on those structures, with hybrids only where the slab has a gap. A lower pose or path may exist, and only a few sorts of first reaction were searched.", "known_errors": "Such calculations failed our test of whether they predict a measured selectivity. A kinetic rule, which we fixed beforehand, turned their energies into a call of growth on one surface, on the other, or with no selectivity. It was right for 22 of 50 published cases (44%), where always saying “no selectivity” is right for 25. Of the 25 selective cases it got 6 and had 3 backwards, and it called 9 of the other 25 selective. Where all the functionals agreed it was right for 19 of 38. On 24 further cases it got 11, as does that same guess. This tests the slabs, the energies and that rule together, and says nothing of any one energy's accuracy. The simpler comparisons of rates that are given here weren't tested themselves, and neither they nor the methods' agreement should be read as a forecast of whether or where a film grows. Each surface is one small, ideal patch, which is taken to stay as it is. A rate is that of the most reactive site that was found, however scarce, so a face with few such sites can seem as reactive as one with many. Steps, grain boundaries, dirt, later reactions, the precursor's decomposition in the gas and the growth of nuclei are left out, so a ratio of first steps' rates isn't a film's selectivity. This method's transition states missed our check against measurements: r²SCAN+rVV10 put 18 of 19, mostly of small molecules on silicon and metals, lower against the gas than experiments do, and was off by 0.38 eV on average (76% of their mean size, or 3.7 decades in a rate at 250 °C), and rev-vdW-DF2 by 0.30 eV (59%). A second check judged r²SCAN+rVV10's mean errors by pass marks that we fixed beforehand. Its measurements are mostly of small molecules, and its desorptions mostly of weakly bound ones, near 200 K. The 55 free-energy barriers to desorption from metals were 22% off, mostly too high, which passes, but is no better than guessing one value for all (rev-vdW-DF2 was 30% off, mostly too low, and misses). Without Au and Ag r²SCAN+rVV10's error is 32%, which would miss. The 31 on bare oxides and graphite were 18% off, which passes (rev-vdW-DF2 was 29% off, and misses). The 20 prefactors of desorption were 1.5 decades off, mostly too high, which only just passes, but is no better than guessing one value for all. The 16 free-energy barriers to a first reaction on metals were 26% off, mostly too low, which misses (rev-vdW-DF2 was 26% off, mostly too low, and misses). The 14 free-energy barriers to a layer's decomposition on metals were 51% off, mostly too high, which misses, and is no better than guessing one value for all (rev-vdW-DF2 was 50% off, and misses). The worst was four times too high, in a perfect layer that left its fragments no free site, and 3 more layers gave no value. The 10 chances that a precursor reacts at a collision were 4.2 decades off, too high in 8, which misses, and is no better than guessing one value for all (rev-vdW-DF2 was 4.0 decades off, too high in 8, and misses). About half of those references are our estimates from the dose that saturates a face, whereas the calculation is for its best site. The 12 chances that H₂ or CH₄ reacts at a collision with a metal were 1.6 decades off, too high in 12, which passes (rev-vdW-DF2 was 1.0 decades off, too high in 10, and passes). The 43 full layers' densities were 27% off, which misses. On metals the outcome was right for 42 of 43 molecules that react on heating, and 18 of 27 that leave whole, which misses. Another 5 of its slowest cases hadn't ended. No rate was checked for a precursor of Mo, Ru or Hf, on a native oxide, or for any precursor on a layer. Our oxidised TiN ends in a closed, ordered layer, in which each O is bonded to three Ti, with no terminal OH or open Ti. In r²SCAN+rVV10 at 250 °C, eight inhibitors reacted 3 to 26 decades more slowly on it than on our amorphous TiO₂, so a real, disordered oxide on TiN may be far more reactive. The SiO₂ slab isn't in its lowest form. The values here count from the slab as it was prepared, unless they say otherwise.", "definitions": "Energies are electronic ones, in eV, with no zero-point term. A binding energy, a top and a reaction energy count from the surface and the molecule apart, and are negative where they lie lower. A reaction's top is its highest saddle, or what stands in for one, and its products may lie higher still. Its barrier is that top above the whole molecule's bound state, as it's given. No barrier was searched between that state and the gas or a path's start, so the desorption barrier is taken as the binding's size. A reaction's values are those of the site where its path was followed, and its product may lie lower at another. A table of the fastest reaction's rates takes each method's own fastest at each temperature. A star marks what is bound to the surface, and ·H a molecule or ligand that has taken up a hydrogen.", "rates": {"about": "Rates are by transition-state theory, from each named method's energies on r²SCAN+rVV10's structures, with a value for each temperature. The spread is the range of the methods' logarithms. rev-vdW-DF2 and optB88-vdW are close kin, so their agreement shows little. Gases are ideal, with their translation, rigid rotation, symmetry number and spin. Calculated vibrations are r²SCAN+rVV10's harmonic ones, of the whole molecule and of the surface's light atoms that it engages. A small imaginary one counts as real, and any under 50 cm⁻¹ is raised to that. Estimated vibrations come from a rule of ours, which turns a gas's rigid motions into soft vibrations and is fitted to calculated ones, so their prefactors are only typical ones. On 919 calculated states, most of them outside that fit, it misses the free energy's thermal part by 12% on average (about 13-fold in a rate at 280 °C), and by far more with bulky ligands, so it's shifted to match a like calculated state where there is one. Every site is taken to cover 0.2 nm², to match the calculated one, to ignore its neighbours and to trap each molecule that strikes it while it's empty. Desorption follows from that by detailed balance. “At once” marks a constant over kT/h, about 10¹³ s⁻¹, where this theory fails and no spread is given. A reaction's rate is how fast an unreacted site is converted for good, if that were its only reaction. A product can fall back until its by-product leaves, or until a further step uses it up, which is assumed to take a second. Only the time that a site spends unreacted is counted, so a rate can exceed that step's. The rate includes the wait for a molecule, so it can't exceed the collisions, and methods that all reach that limit may still differ on the barrier. Tunnelling, other conformers and a weakly bound molecule's free gliding are left out, so the spread isn't the whole error. These are single steps on an ideal face, and not rates of growth.", "celsius": [150, 250, 350], "pressures_Pa": {"precursor": 10}}, "surfaces": {"oxidised TiN": {"is": "TiN(111), with a full layer of O in the places of the next N, and H on one O in three", "note": "The full, ordered layer is an idealised ending.", "work_function_eV": {"r²SCAN+rVV10": 3.53}}, "SiO₂": {"is": "amorphous SiO₂ with 4.1 OH per nm²", "note": "This is one patch of 1.5 nm² of one glass, whose sites differ from each other and from other patches'. It has strained small rings, and hollows about 5 Å deep.", "its_form_here": "These are the values of another form of the surface, 0.02 eV below the prepared one in r²SCAN+rVV10, to which it relaxed once a molecule was taken off.", "slab's_band_edges_from_the_vacuum_eV": {"r²SCAN+rVV10": {"highest_filled": -7.93, "lowest_empty": -1.73}, "HSE06-D3(BJ)": {"highest_filled": -8.87, "lowest_empty": -1.54}}}}, "precursor_on_the_clean_surfaces": {"oxidised TiN": {"cell": "1.62 nm², 196 atoms before the gas, 3×3 k-points and 540 eV", "whole_molecule": {"held_by": "1 hydrogen bond between its O and the face's H", "shortest_distances_Å": {"its O to the face's H": 1.65}, "its_most_stretched_bond": "Hf–O, by 4%", "bader_charge_of_the_bound_molecule_e": 0.05, "binding_energy_eV": {"r²SCAN+rVV10": -1.31, "rev-vdW-DF2": -1.12, "optB88-vdW": -1.4, "spread": "0.28 eV (21%)"}, "vibrations": "calculated", "desorption": {"log10_prefactor_per_second_at_250_C": 19.9, "log10_rate_constant_per_second": {"r²SCAN+rVV10": [5.5, 8.3, 10.1], "rev-vdW-DF2": [7.7, 10.0, 11.6], "optB88-vdW": [4.4, 7.4, 9.4], "spread": [3.3, 2.6, 2.2]}}}, "fastest_reaction_by_r²SCAN+rVV10_at_250_C": {"equation": "O–H* + Hf(MeCp)₂Me(OMe) → O–Hf(MeCp)₂(OMe)* + CH₄", "doubts": ["Some of these results are doubtful; see the notes after them."], "sort": "exchange of its Me with the face's O–H", "lengths_at_its_top_Å": {"O–H, parting": 1.31, "Hf–C, parting": 2.39, "H–C, forming": 1.35, "Hf–O, forming": 3.75}, "barrier_eV": {"r²SCAN+rVV10": 1.03, "rev-vdW-DF2": 0.98, "optB88-vdW": 0.99, "spread": "0.05 eV (5%)"}, "top_eV": {"r²SCAN+rVV10": -0.27, "rev-vdW-DF2": -0.15, "optB88-vdW": -0.41, "spread": "0.26 eV (96%)"}, "reaction_energy_with_the_by_product_in_the_gas_eV": {"r²SCAN+rVV10": -1.8, "rev-vdW-DF2": -1.58, "optB88-vdW": -1.92, "spread": "0.34 eV (19%)"}, "desorption_barrier_of_the_by_product_eV": {"r²SCAN+rVV10": 0.24, "rev-vdW-DF2": 0.21, "optB88-vdW": 0.28, "spread": "0.07 eV (29%)"}, "vibrations": "calculated", "log10_prefactor_per_second_at_250_C": 12.4, "notes_on_the_results": {"doubts": ["Another proposed path, which might be lower, came to nothing in DFT."]}}, "log10_rate_of_the_fastest_reaction_per_site_per_second": {"r²SCAN+rVV10": [-0.3, -0.9, -1.4], "rev-vdW-DF2": [-1.8, -2.2, -2.4], "optB88-vdW": [1.2, 0.4, -0.2], "spread": [3.0, 2.6, 2.2]}, "other_reactions": [{"equation": "O–H* + Hf(MeCp)₂Me(OMe) → O–Hf(MeCp)₂Me* + MeOH", "doubts": ["Some of these results are doubtful; see the notes after them."], "r²SCAN+rVV10": {"top_eV": 0.65, "reaction_energy_with_the_by_product_in_the_gas_eV": 0.27}, "notes_on_the_results": {"doubts": ["Its saddle is very loose, or another motion's."]}}]}, "SiO₂": {"cell": "1.45 nm², 101 atoms before the gas, 1×1 k-points and 540 eV", "whole_molecule": {"held_by": "1 hydrogen bond between its O and the face's H", "shortest_distances_Å": {"its O to the face's H": 1.56}, "its_most_stretched_bond": "Hf–O, by 4%", "bader_charge_of_the_bound_molecule_e": 0.09, "binding_energy_eV": {"r²SCAN+rVV10": -1.55, "rev-vdW-DF2": -1.45, "optB88-vdW": -1.84, "HSE06-D3(BJ)": -1.7, "ωB97M-V": -1.61, "spread": "0.39 eV (25%)"}, "vibrations": "calculated", "desorption": {"log10_prefactor_per_second_at_250_C": 20.0, "log10_rate_constant_per_second": {"r²SCAN+rVV10": [2.6, 6.0, 8.2], "rev-vdW-DF2": [3.8, 6.9, 9.0], "optB88-vdW": [-0.9, 3.1, 5.8], "HSE06-D3(BJ)": [0.8, 4.5, 6.9], "ωB97M-V": [1.9, 5.4, 7.7], "spread": [4.7, 3.8, 3.2]}}}, "fastest_reaction_by_r²SCAN+rVV10_at_250_C": {"equation": "O–H* + Hf(MeCp)₂Me(OMe) → O–Hf(MeCp)₂(OMe)* + CH₄", "doubts": ["Some of these results are doubtful; see the notes after them."], "sort": "exchange of its Me with the face's O–H", "lengths_at_its_top_Å": {"O–H, parting": 1.29, "Hf–C, parting": 2.41, "H–C, forming": 1.38, "Hf–O, forming": 3.57}, "barrier_eV": {"r²SCAN+rVV10": 0.81, "rev-vdW-DF2": 0.73, "optB88-vdW": 0.78, "HSE06-D3(BJ)": 0.91, "ωB97M-V": 1.0, "spread": "0.27 eV (33%)"}, "top_eV": {"r²SCAN+rVV10": -0.73, "rev-vdW-DF2": -0.72, "optB88-vdW": -1.06, "HSE06-D3(BJ)": -0.8, "ωB97M-V": -0.61, "spread": "0.45 eV (62%)"}, "reaction_energy_with_the_by_product_in_the_gas_eV": {"r²SCAN+rVV10": -2.88, "rev-vdW-DF2": -2.74, "optB88-vdW": -3.15, "HSE06-D3(BJ)": -2.94, "ωB97M-V": -2.95, "spread": "0.41 eV (14%)"}, "desorption_barrier_of_the_by_product_eV": "The products lie under 0.1 eV higher apart than where the path ended, which may be a strained state.", "vibrations": "calculated and estimated", "log10_prefactor_per_second_at_250_C": 12.4, "notes_on_the_results": {"doubts": ["Another proposed path, which might be lower, came to nothing in DFT."]}}, "log10_rate_of_the_fastest_reaction_per_site_per_second": {"r²SCAN+rVV10": [3.4, 3.3, 2.2], "rev-vdW-DF2": [3.9, 3.1, 2.1], "optB88-vdW": [3.7, 4.1, 4.0], "HSE06-D3(BJ)": [2.4, 3.6, 2.7], "ωB97M-V": [2.5, 2.9, 1.7], "spread": [1.5, 1.2, 2.3]}, "other_reactions": [{"equation": "O–H* + Hf(MeCp)₂Me(OMe) → O–Hf(MeCp)₂Me* + MeOH", "r²SCAN+rVV10": {"top_eV": -0.81, "reaction_energy_with_the_by_product_in_the_gas_eV": -1.07}}]}}, "comparison": {"about": "These are calculated steps on ideal slabs, and no forecast of whether or where a film grows, even where the methods agree. A rule that we built on such steps called 22 of 50 published cases of selective deposition rightly (44%), where always saying “no selectivity” gets 25. What follows comes from the same states as the rates above. The precursor's uptake is how often an empty site gains it for at least a second. Where the bound molecule stays that long, every collision is assumed to count, less any that a calculated saddle before that state turns back. Otherwise it's the collisions times the chance of its likeliest reaction that leaves its central atom there. It has a range where a product can fall back or carry that atom off, or where the whole molecule, if it ignored its neighbours, would fill most sites but leaves within a second, as the further step that uses that state up takes a second or no time. Where r²SCAN+rVV10 has a by-product leave within that second, its calculated exit is the further step, and gives no range.", "log10_of_the_precursor's_uptake_on_oxidised TiN_over_that_on_SiO₂": {"r²SCAN+rVV10": [-4.3, -4.2, -3.6], "rev-vdW-DF2": [-5.8, -5.3, -4.5], "optB88-vdW": [-2.7, -3.7, -4.2], "spread": [3.1, 1.6, 0.9]}, "at_250_C": "By r²SCAN+rVV10, on oxidised TiN the precursor is taken up by reacting (O–H* + Hf(MeCp)₂Me(OMe) → O–Hf(MeCp)₂(OMe)* + CH₄), at about 10^-1 s⁻¹. On oxidised TiN that reaction may have an easier way than the one that is given, so the rate may be too low. On SiO₂ the precursor is taken up by reacting (O–H* + Hf(MeCp)₂Me(OMe) → O–Hf(MeCp)₂(OMe)* + CH₄), at about 10^3 s⁻¹. Its calculated uptake is at least tenfold faster on SiO₂ by all 3 methods. It's over 1 s⁻¹ on both by optB88-vdW."}, "run_times": {"about": "Measured hours of all the calculations that this pair draws on, most of which other records share. A card is a GPU.", "programs": ["dft", "dft", "PET-MAD-S 1.6.0", "dft-python", "simple-dftd3 1.7"], "r²SCAN+rVV10": {"core_hours": 3103.83}, "rev-vdW-DF2": {"core_hours": 218.55}, "optB88-vdW": {"core_hours": 193.77}, "HSE06-D3(BJ)": {"core_hours": 0.08, "card_hours": 0.05}, "ωB97M-V": {"core_hours": 0.22, "card_hours": 0.12}, "searches, and other runs": {"core_hours": 659.47, "card_hours": 0.09}}}